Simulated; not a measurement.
{"material": "amorphous Mg₀.₆Ca₀.₄O₁ on 4H-SiC", "family": "amorphous insulators on GaN and silicon carbide", "design": {"channel": "4H-SiC", "host": "Mg", "guest": "Ca", "share": 0.4, "nitrogen": 0}, "what": "one periodic stack of amorphous Mg₀.₆Ca₀.₄O₁ and 4H-SiC(0001), with two interfaces", "formula": "Ca23Mg34C120H24O69Si120", "method": "Quenched from the melt with the learned potential PET-MAD, and partly relaxed in r²SCAN with the channel's inner planes held. The barriers use this stack's line-up, HSE06 edges for the channel, and dielectric-dependent PBE0 edges for the vibrating glass. The channel is two mirrored halves, whose backs are capped with hydrogen and face each other across a gap.", "check_against_measurements": {"summary": "Barriers for holes were compared with 18 photoemission values from three groups, mostly of simple oxides on GaN. A change of insulator within one group's values was 0.63 eV off, against 1.03 eV for predicting no change, but among the metal oxides alone it was hardly better than predicting no change. Barriers for electrons failed the same check (1.6 eV off, no better than no change), and oxynitrides, the interface's own dipole and the other properties are unchecked.", "properties": {"barrier for holes": {"bar": "missed, with an error in a change of 0.63 eV, where 0.5 was allowed and predicting no change gives 1.03", "least_change_taken_as_resolved": "0.65 eV"}}, "failed": {"barrier for electrons": "an error in a change of 1.63 eV, against a bar of 0.50 and 1.60 for predicting no change"}}, "known_limit": "Against 12 measured cases on GaN and SiC, ten of this method's conduction edges were within about 0.8 eV, as often high as low. MgO's was about 3 eV too low, and that of an oxide of Al and Ti 1.5 eV too high. So a change in the barrier for electrons between insulators was no better than predicting none.", "caveats": ["By our own rule, a cell is partly crystallised if its cations' strongest Bragg peak is over half a perfect crystal's. Glassy ones have 0.15 to 0.4 of it, and some lie between.", "The hybrid's gaps of these glasses can miss those of real films by about 2 eV either way. Silica's is 9.9 eV against a measured 8.9 (Afanas'ev and Stesmans, 2000), and MgO's barriers on GaN are 2.3 eV for holes and 0.1 for electrons, against a measured 1.2 and 2.8 (Supardan and colleagues, 2019)."], "why_null": "On GaN, this method put the conduction edge about 3 eV too low for MgO, and 1.5 eV too high for an oxide of Al and Ti, so it gives no barrier for electrons for insulators like those.", "quench_ps": 13.8, "partly_crystallised": false, "strongest_bragg_peak_of_the_cations": 0.269, "barriers_ev": {"electrons": null, "holes": 2.753}, "r2scan_gap_at_one_k_point_ev": 1.985, "largest_force_left_ev_angstrom": 0.117, "structure_from_learned_potential": {"lattice_angstrom": [[9.228, 5.328, 0.0], [-9.228, 5.328, 0.0], [0.0, 0.0, 46.647]], "sites_fractional": [["Si", 0.9988, 0.5014, 0.5879], ["Si", 0.1622, 0.8297, 0.5878], ["Si", 0.0029, 0.0, 0.5886], ["Si", 0.1683, 0.3338, 0.5878], ["Si", 0.3324, 0.6663, 0.5879], ["Si", 0.3332, 0.1702, 0.5879], ["Si", 0.4989, 0.5005, 0.5883], ["Si", 0.6645, 0.8312, 0.5881], ["Si", 0.5022, 0.9997, 0.5872], ["Si", 0.6657, 0.3343, 0.5875], ["Si", 0.8319, 0.6669, 0.5883], ["Si", 0.8306, 0.167, 0.587], ["C", 0.1663, 0.6662, 0.5742], ["C", 0.3322, 0.9998, 0.5754], ["C", 0.1659, 0.1667, 0.5742], ["C", 0.3333, 0.5005, 0.5743], ["C", 0.4993, 0.8322, 0.5741], ["C", 0.4995, 0.3347, 0.5742], ["C", 0.6657, 0.666, 0.5745], ["C", 0.8338, 0.9993, 0.5752], ["C", 0.6654, 0.1676, 0.5735], ["C", 0.8327, 0.501, 0.5743], ["C", 0.9983, 0.8329, 0.5743], ["C", 0.0003, 0.3342, 0.5747], ["Si", 0.1666, 0.6665, 0.5336], ["Si", 0.333, 1.0, 0.534], ["Si", 0.1663, 0.1665, 0.5336], ["Si", 0.3334, 0.5001, 0.5337], ["Si", 0.4998, 0.8329, 0.5336], ["Si", 0.4999, 0.3337, 0.5337], ["Si", 0.6664, 0.6664, 0.5338], ["Si", 0.8335, 0.9996, 0.534], ["Si", 0.6663, 0.1669, 0.5333], ["Si", 0.8332, 0.5003, 0.5337], ["Si", 0.9995, 0.8332, 0.5337], ["Si", 0.0002, 0.3337, 0.5338], ["C", 0.1667, 0.5, 0.5201], ["C", 0.3333, 0.8333, 0.5201], ["C", 0.1667, 1.0, 0.5201], ["C", 0.3333, 0.3333, 0.5201], ["C", 0.5, 0.6667, 0.5201], ["C", 0.5, 0.1667, 0.5201], ["C", 0.6667, 0.5, 0.5201], ["C", 0.8333, 0.8333, 0.5201], ["C", 0.6667, 1.0, 0.5201], ["C", 0.8333, 0.3333, 0.5201], ["C", 0.0, 0.6667, 0.5201], ["C", 0.0, 0.1667, 0.5201], ["Si", 0.1667, 0.5, 0.4795], ["Si", 0.3333, 0.8333, 0.4795], ["Si", 0.1667, 1.0, 0.4795], ["Si", 0.3333, 0.3333, 0.4795], ["Si", 0.5, 0.6667, 0.4795], ["Si", 0.5, 0.1667, 0.4795], ["Si", 0.6667, 0.5, 0.4795], ["Si", 0.8333, 0.8333, 0.4795], ["Si", 0.6667, 1.0, 0.4795], ["Si", 0.8333, 0.3333, 0.4795], ["Si", 0.0, 0.6667, 0.4795], ["Si", 0.0, 0.1667, 0.4795], ["C", 0.1667, 0.6667, 0.466], ["C", 0.3333, 0.0, 0.466], ["C", 0.1667, 0.1667, 0.466], ["C", 0.3333, 0.5, 0.466], ["C", 0.5, 0.8333, 0.466], ["C", 0.5, 0.3333, 0.466], ["C", 0.6667, 0.6667, 0.466], ["C", 0.8333, 0.0, 0.466], ["C", 0.6667, 0.1667, 0.466], ["C", 0.8333, 0.5, 0.466], ["C", 0.0, 0.8333, 0.466], ["C", 0.0, 0.3333, 0.466], ["Si", 0.1667, 0.6667, 0.4255], ["Si", 0.3333, 0.0, 0.4255], ["Si", 0.1667, 0.1667, 0.4255], ["Si", 0.3333, 0.5, 0.4255], ["Si", 0.5, 0.8333, 0.4255], ["Si", 0.5, 0.3333, 0.4255], ["Si", 0.6667, 0.6667, 0.4255], ["Si", 0.8333, 0.0, 0.4255], ["Si", 0.6667, 0.1667, 0.4255], ["Si", 0.8333, 0.5, 0.4255], ["Si", 0.0, 0.8333, 0.4255], ["Si", 0.0, 0.3333, 0.4255], ["C", 1.0, 0.5, 0.4122], ["C", 0.1667, 0.8333, 0.4122], ["C", 0.0, 0.0, 0.4122], ["C", 0.1667, 0.3333, 0.4122], ["C", 0.3333, 0.6667, 0.4122], ["C", 0.3333, 0.1667, 0.4122], ["C", 0.5, 0.5, 0.4122], ["C", 0.6667, 0.8333, 0.4122], ["C", 0.5, 1.0, 0.4122], ["C", 0.6667, 0.3333, 0.4122], ["C", 0.8333, 0.6667, 0.4122], ["C", 0.8333, 0.1667, 0.4122], ["Si", 1.0, 0.5, 0.3716], ["Si", 0.1667, 0.8333, 0.3716], ["Si", 0.0, 0.0, 0.3716], ["Si", 0.1667, 0.3333, 0.3716], ["Si", 0.3333, 0.6667, 0.3716], ["Si", 0.3333, 0.1667, 0.3716], ["Si", 0.5, 0.5, 0.3716], ["Si", 0.6667, 0.8333, 0.3716], ["Si", 0.5, 1.0, 0.3716], ["Si", 0.6667, 0.3333, 0.3716], ["Si", 0.8333, 0.6667, 0.3716], ["Si", 0.8333, 0.1667, 0.3716], ["C", 0.1667, 0.6667, 0.3581], ["C", 0.3333, 0.0, 0.3581], ["C", 0.1667, 0.1667, 0.3581], ["C", 0.3333, 0.5, 0.3581], ["C", 0.5, 0.8333, 0.3581], ["C", 0.5, 0.3333, 0.3581], ["C", 0.6667, 0.6667, 0.3581], ["C", 0.8333, 0.0, 0.3581], ["C", 0.6667, 0.1667, 0.3581], ["C", 0.8333, 0.5, 0.3581], ["C", 0.0, 0.8333, 0.3581], ["C", 0.0, 0.3333, 0.3581], ["H", 0.1667, 0.6667, 0.3351], ["H", 0.3333, 0.0, 0.3351], ["H", 0.1667, 0.1667, 0.3351], ["H", 0.3333, 0.5, 0.3351], ["H", 0.5, 0.8333, 0.3351], ["H", 0.5, 0.3333, 0.3351], ["H", 0.6667, 0.6667, 0.3351], ["H", 0.8333, 0.0, 0.3351], ["H", 0.6667, 0.1667, 0.3351], ["H", 0.8333, 0.5, 0.3351], ["H", 0.0, 0.8333, 0.3351], ["H", 0.0, 0.3333, 0.3351], ["Si", 0.9991, 0.5012, 0.9987], ["Si", 0.17, 0.8401, 0.0002], ["Si", 0.0085, 0.0058, 0.0007], ["Si", 0.1664, 0.3345, 0.0019], ["Si", 0.3267, 0.6638, 0.9993], ["Si", 0.3364, 0.173, 0.0009], ["Si", 0.4999, 0.5061, 0.9996], ["Si", 0.6789, 0.8396, 0.0], ["Si", 0.5027, 0.0018, 0.9991], ["Si", 0.6669, 0.3382, 0.9984], ["Si", 0.8383, 0.6713, 0.9979], ["Si", 0.8369, 0.1719, 0.9996], ["C", 0.1648, 0.6694, 0.013], ["C", 0.3378, 0.0039, 0.0134], ["C", 0.1704, 0.1703, 0.0149], ["C", 0.3333, 0.5033, 0.0139], ["C", 0.5022, 0.833, 0.0114], ["C", 0.503, 0.3396, 0.0133], ["C", 0.6711, 0.6699, 0.0128], ["C", 0.8397, 0.0072, 0.0137], ["C", 0.6679, 0.1695, 0.0121], ["C", 0.8344, 0.503, 0.0122], ["C", 0.0024, 0.8358, 0.0134], ["C", 0.9994, 0.337, 0.0138], ["Si", 0.1659, 0.6668, 0.0537], ["Si", 0.3342, 0.0006, 0.0539], ["Si", 0.1673, 0.1671, 0.0546], ["Si", 0.3337, 0.5008, 0.0541], ["Si", 0.5003, 0.833, 0.0532], ["Si", 0.5008, 0.3348, 0.0538], ["Si", 0.6677, 0.667, 0.0535], ["Si", 0.8345, 0.0015, 0.054], ["Si", 0.6668, 0.1673, 0.0534], ["Si", 0.8335, 0.5006, 0.0532], ["Si", 0.0, 0.8332, 0.0538], ["Si", 0.9993, 0.3339, 0.0541], ["C", 0.1667, 0.5, 0.0674], ["C", 0.3333, 0.8333, 0.0674], ["C", 0.1667, 1.0, 0.0674], ["C", 0.3333, 0.3333, 0.0674], ["C", 0.5, 0.6667, 0.0674], ["C", 0.5, 0.1667, 0.0674], ["C", 0.6667, 0.5, 0.0674], ["C", 0.8333, 0.8333, 0.0674], ["C", 0.6667, 1.0, 0.0674], ["C", 0.8333, 0.3333, 0.0674], ["C", 0.0, 0.6667, 0.0674], ["C", 0.0, 0.1667, 0.0674], ["Si", 0.1667, 0.5, 0.108], ["Si", 0.3333, 0.8333, 0.108], ["Si", 0.1667, 1.0, 0.108], ["Si", 0.3333, 0.3333, 0.108], ["Si", 0.5, 0.6667, 0.108], ["Si", 0.5, 0.1667, 0.108], ["Si", 0.6667, 0.5, 0.108], ["Si", 0.8333, 0.8333, 0.108], ["Si", 0.6667, 1.0, 0.108], ["Si", 0.8333, 0.3333, 0.108], ["Si", 0.0, 0.6667, 0.108], ["Si", 0.0, 0.1667, 0.108], ["C", 0.1667, 0.6667, 0.1215], ["C", 0.3333, 0.0, 0.1215], ["C", 0.1667, 0.1667, 0.1215], ["C", 0.3333, 0.5, 0.1215], ["C", 0.5, 0.8333, 0.1215], ["C", 0.5, 0.3333, 0.1215], ["C", 0.6667, 0.6667, 0.1215], ["C", 0.8333, 0.0, 0.1215], ["C", 0.6667, 0.1667, 0.1215], ["C", 0.8333, 0.5, 0.1215], ["C", 0.0, 0.8333, 0.1215], ["C", 0.0, 0.3333, 0.1215], ["Si", 0.1667, 0.6667, 0.1619], ["Si", 0.3333, 0.0, 0.1619], ["Si", 0.1667, 0.1667, 0.1619], ["Si", 0.3333, 0.5, 0.1619], ["Si", 0.5, 0.8333, 0.1619], ["Si", 0.5, 0.3333, 0.1619], ["Si", 0.6667, 0.6667, 0.1619], ["Si", 0.8333, 0.0, 0.1619], ["Si", 0.6667, 0.1667, 0.1619], ["Si", 0.8333, 0.5, 0.1619], ["Si", 0.0, 0.8333, 0.1619], ["Si", 0.0, 0.3333, 0.1619], ["C", 1.0, 0.5, 0.1753], ["C", 0.1667, 0.8333, 0.1753], ["C", 0.0, 0.0, 0.1753], ["C", 0.1667, 0.3333, 0.1753], ["C", 0.3333, 0.6667, 0.1753], ["C", 0.3333, 0.1667, 0.1753], ["C", 0.5, 0.5, 0.1753], ["C", 0.6667, 0.8333, 0.1753], ["C", 0.5, 1.0, 0.1753], ["C", 0.6667, 0.3333, 0.1753], ["C", 0.8333, 0.6667, 0.1753], ["C", 0.8333, 0.1667, 0.1753], ["Si", 1.0, 0.5, 0.2159], ["Si", 0.1667, 0.8333, 0.2159], ["Si", 0.0, 0.0, 0.2159], ["Si", 0.1667, 0.3333, 0.2159], ["Si", 0.3333, 0.6667, 0.2159], ["Si", 0.3333, 0.1667, 0.2159], ["Si", 0.5, 0.5, 0.2159], ["Si", 0.6667, 0.8333, 0.2159], ["Si", 0.5, 1.0, 0.2159], ["Si", 0.6667, 0.3333, 0.2159], ["Si", 0.8333, 0.6667, 0.2159], ["Si", 0.8333, 0.1667, 0.2159], ["C", 0.1667, 0.6667, 0.2294], ["C", 0.3333, 0.0, 0.2294], ["C", 0.1667, 0.1667, 0.2294], ["C", 0.3333, 0.5, 0.2294], ["C", 0.5, 0.8333, 0.2294], ["C", 0.5, 0.3333, 0.2294], ["C", 0.6667, 0.6667, 0.2294], ["C", 0.8333, 0.0, 0.2294], ["C", 0.6667, 0.1667, 0.2294], ["C", 0.8333, 0.5, 0.2294], ["C", 0.0, 0.8333, 0.2294], ["C", 0.0, 0.3333, 0.2294], ["H", 0.1667, 0.6667, 0.2524], ["H", 0.3333, 0.0, 0.2524], ["H", 0.1667, 0.1667, 0.2524], ["H", 0.3333, 0.5, 0.2524], ["H", 0.5, 0.8333, 0.2524], ["H", 0.5, 0.3333, 0.2524], ["H", 0.6667, 0.6667, 0.2524], ["H", 0.8333, 0.0, 0.2524], ["H", 0.6667, 0.1667, 0.2524], ["H", 0.8333, 0.5, 0.2524], ["H", 0.0, 0.8333, 0.2524], ["H", 0.0, 0.3333, 0.2524], ["O", 0.2269, 0.1466, 0.8573], ["Mg", 0.3481, 0.164, 0.6994], ["O", 0.5087, 0.6808, 0.6743], ["O", 0.0106, 0.5198, 0.8585], ["O", 0.2582, 0.8549, 0.8453], ["Ca", 0.3745, 0.5626, 0.8887], ["O", 0.8459, 0.6763, 0.9626], ["Ca", 0.378, 0.9153, 0.8857], ["O", 0.3168, 0.8118, 0.6723], ["O", 0.1492, 0.7688, 0.9074], ["Ca", 0.9843, 0.469, 0.7062], ["O", 0.8055, 0.184, 0.8978], ["O", 0.0038, 0.4983, 0.963], ["O", 0.2355, 0.3677, 0.7956], ["Ca", 0.0046, 0.9911, 0.7092], ["Ca", 0.068, 0.7625, 0.7683], ["Mg", 0.9754, 0.3507, 0.8798], ["O", 0.8444, 0.1769, 0.9634], ["O", 0.911, 0.8044, 0.7431], ["Ca", 0.6546, 0.5098, 0.937], ["O", 0.6571, 0.7426, 0.7992], ["O", 0.9631, 0.7692, 0.8368], ["Mg", 0.3376, 0.8582, 0.8075], ["Mg", 0.8826, 0.3834, 0.7681], ["Mg", 0.334, 0.5051, 0.6479], ["O", 0.1777, 0.3349, 0.6231], ["Ca", 0.4959, 0.5052, 0.7022], ["Mg", 0.0763, 0.7194, 0.8661], ["Ca", 0.0527, 0.1893, 0.7672], ["O", 0.469, 0.1753, 0.7327], ["Mg", 0.1624, 0.6588, 0.6471], ["O", 0.1578, 0.3295, 0.9676], ["Mg", 0.0218, 0.3424, 0.9438], ["Mg", 0.0701, 0.1616, 0.8834], ["Ca", 0.8162, 0.6237, 0.7084], ["O", 0.4599, 0.3082, 0.7835], ["O", 0.994, 0.6612, 0.6744], ["O", 0.6645, 0.3356, 0.6227], ["Mg", 0.8697, 0.0225, 0.9467], ["O", 0.4967, 0.5016, 0.6239], ["O", 0.6618, 0.5083, 0.6719], ["O", 0.2036, 0.1781, 0.7356], ["O", 0.8164, 0.3305, 0.673], ["O", 0.8204, 0.1673, 0.6218], ["Mg", 0.3221, 0.1261, 0.762], ["O", 0.9938, 0.0465, 0.8069], ["Mg", 0.5611, 0.797, 0.8337], ["Mg", 0.4399, 0.2657, 0.8776], ["Ca", 0.5085, 0.7992, 0.9445], ["O", 0.788, 0.4161, 0.7353], ["Mg", 0.1773, 0.3329, 0.704], ["O", 0.5289, 0.831, 0.8981], ["Mg", 0.848, 0.8552, 0.8234], ["O", 0.3334, 0.1818, 0.6231], ["Ca", 0.8359, 0.0063, 0.6499], ["O", 0.9248, 0.9937, 0.9081], ["O", 0.438, 0.1215, 0.9085], ["O", 0.5774, 0.3541, 0.8445], ["O", 0.617, 0.8314, 0.7383], ["O", 0.305, 0.6578, 0.9641], ["Mg", 0.6029, 0.3613, 0.7517], ["O", 0.1708, 0.984, 0.6817], ["Ca", 0.0053, 0.8529, 0.9327], ["Mg", 0.7452, 0.9739, 0.8885], ["O", 0.3304, 0.6647, 0.6234], ["O", 0.6569, 0.8231, 0.6234], ["Mg", 0.7149, 0.7342, 0.7583], ["O", 0.1312, 0.3571, 0.9073], ["O", 0.2564, 0.9748, 0.7915], ["O", 0.6653, 0.3418, 0.9633], ["O", 0.1548, 0.6912, 0.7302], ["Ca", 0.8455, 0.4979, 0.8273], ["Mg", 0.662, 0.1713, 0.6467], ["Mg", 0.1822, 0.5518, 0.7588], ["O", 0.8297, 0.6687, 0.6238], ["Mg", 0.4951, 0.8345, 0.6485], ["O", 0.3303, 0.7022, 0.7845], ["O", 0.5, 0.9985, 0.9631], ["O", 0.3352, 0.1741, 0.9662], ["Mg", 0.5061, 0.3395, 0.6483], ["O", 0.7645, 0.2841, 0.8012], ["Mg", 0.1505, 0.6769, 0.9448], ["Ca", 0.4963, 0.4819, 0.8194], ["O", 0.0159, 0.0, 0.6243], ["O", 0.8239, 0.8257, 0.679], ["Mg", 0.1506, 0.2192, 0.8264], ["Mg", 0.3751, 0.4165, 0.7617], ["Mg", 0.1638, 0.8057, 0.6962], ["O", 0.4922, 0.5123, 0.9646], ["Mg", 0.5367, 0.8246, 0.7765], ["O", 0.0181, 0.0087, 0.9661], ["Ca", 0.9971, 0.3298, 0.6498], ["Mg", 0.991, 0.821, 0.6487], ["Mg", 0.1552, 0.9588, 0.8304], ["O", 0.4047, 0.6032, 0.8437], ["O", 0.9971, 0.5083, 0.6231], ["O", 0.75, 0.9204, 0.8497], ["Mg", 0.3475, 0.0288, 0.946], ["O", 0.0284, 0.2602, 0.8499], ["O", 0.6503, 0.9979, 0.6758], ["O", 0.7056, 0.8561, 0.9651], ["Ca", 0.3541, 0.6957, 0.7077], ["O", 0.3313, 0.3229, 0.6762], ["O", 0.148, 0.8169, 0.6229], ["Mg", 0.1738, 0.1753, 0.6487], ["O", 0.179, 0.8515, 0.9645], ["O", 0.4716, 0.4316, 0.9023], ["O", 0.0262, 0.5541, 0.7894], ["Ca", 0.3344, 0.9978, 0.6469], ["O", 0.0144, 0.3477, 0.7444], ["O", 0.5019, 0.1793, 0.6719], ["O", 0.18, 0.4981, 0.677], ["O", 0.3073, 0.4949, 0.7321], ["O", 0.5934, 0.5353, 0.7451], ["O", 0.5134, 0.9985, 0.6223], ["Ca", 0.8147, 0.1221, 0.8244], ["Mg", 0.6641, 0.6662, 0.6479], ["Ca", 0.6626, 0.1826, 0.9323], ["O", 0.5504, 0.9544, 0.8106], ["Ca", 0.6503, 0.1798, 0.706], ["O", 0.0275, 0.1696, 0.6789], ["Mg", 0.6646, 0.8501, 0.6977], ["Ca", 0.5334, 0.1822, 0.8122], ["Mg", 0.823, 0.4953, 0.6489], ["Ca", 0.1795, 0.5253, 0.8227], ["Ca", 0.3086, 0.3245, 0.938]]}, "structure_after_r2scan": {"lattice_angstrom": [[9.228, 5.328, 0.0], [-9.228, 5.328, 0.0], [0.0, 0.0, 46.647]], "sites_fractional": [["Si", 0.9976, 0.4988, 0.5877], ["Si", 0.1611, 0.8271, 0.5878], ["Si", 0.0021, 0.9973, 0.5884], ["Si", 0.1675, 0.3313, 0.5876], ["Si", 0.3313, 0.6638, 0.5876], ["Si", 0.3323, 0.1673, 0.5878], ["Si", 0.4978, 0.4976, 0.5881], ["Si", 0.6632, 0.8284, 0.588], ["Si", 0.5011, 0.997, 0.5872], ["Si", 0.6646, 0.3316, 0.5873], ["Si", 0.8308, 0.6641, 0.588], ["Si", 0.8295, 0.1641, 0.587], ["C", 0.1653, 0.664, 0.5741], ["C", 0.3313, 0.9974, 0.5754], ["C", 0.1653, 0.1645, 0.5742], ["C", 0.3324, 0.4984, 0.5742], ["C", 0.4984, 0.83, 0.574], ["C", 0.4986, 0.3323, 0.5742], ["C", 0.6648, 0.6637, 0.5744], ["C", 0.8329, 0.9969, 0.5752], ["C", 0.6646, 0.1652, 0.5735], ["C", 0.8317, 0.4986, 0.5742], ["C", 0.9975, 0.8305, 0.5743], ["C", 0.9994, 0.3317, 0.5748], ["Si", 0.1664, 0.6661, 0.5337], ["Si", 0.3328, 0.9994, 0.5341], ["Si", 0.1662, 0.1661, 0.5337], ["Si", 0.3333, 0.4997, 0.5337], ["Si", 0.4997, 0.8325, 0.5336], ["Si", 0.4997, 0.3332, 0.5337], ["Si", 0.6662, 0.6659, 0.5338], ["Si", 0.8334, 0.9991, 0.534], ["Si", 0.6661, 0.1665, 0.5334], ["Si", 0.833, 0.4999, 0.5337], ["Si", 0.9993, 0.8328, 0.5337], ["Si", 0.0001, 0.3332, 0.5339], ["C", 0.1667, 0.5, 0.5201], ["C", 0.3333, 0.8333, 0.5201], ["C", 0.1667, 1.0, 0.5201], ["C", 0.3333, 0.3333, 0.5201], ["C", 0.5, 0.6667, 0.5201], ["C", 0.5, 0.1667, 0.5201], ["C", 0.6667, 0.5, 0.5201], ["C", 0.8333, 0.8333, 0.5201], ["C", 0.6667, 1.0, 0.5201], ["C", 0.8333, 0.3333, 0.5201], ["C", 0.0, 0.6667, 0.5201], ["C", 0.0, 0.1667, 0.5201], ["Si", 0.1667, 0.5, 0.4795], ["Si", 0.3333, 0.8333, 0.4795], ["Si", 0.1667, 1.0, 0.4795], ["Si", 0.3333, 0.3333, 0.4795], ["Si", 0.5, 0.6667, 0.4795], ["Si", 0.5, 0.1667, 0.4795], ["Si", 0.6667, 0.5, 0.4795], ["Si", 0.8333, 0.8333, 0.4795], ["Si", 0.6667, 1.0, 0.4795], ["Si", 0.8333, 0.3333, 0.4795], ["Si", 0.0, 0.6667, 0.4795], ["Si", 0.0, 0.1667, 0.4795], ["C", 0.1667, 0.6667, 0.466], ["C", 0.3333, 0.0, 0.466], ["C", 0.1667, 0.1667, 0.466], ["C", 0.3333, 0.5, 0.466], ["C", 0.5, 0.8333, 0.466], ["C", 0.5, 0.3333, 0.466], ["C", 0.6667, 0.6667, 0.466], ["C", 0.8333, 0.0, 0.466], ["C", 0.6667, 0.1667, 0.466], ["C", 0.8333, 0.5, 0.466], ["C", 0.0, 0.8333, 0.466], ["C", 0.0, 0.3333, 0.466], ["Si", 0.1667, 0.6667, 0.4255], ["Si", 0.3333, 0.0, 0.4255], ["Si", 0.1667, 0.1667, 0.4255], ["Si", 0.3333, 0.5, 0.4255], ["Si", 0.5, 0.8333, 0.4255], ["Si", 0.5, 0.3333, 0.4255], ["Si", 0.6667, 0.6667, 0.4255], ["Si", 0.8333, 0.0, 0.4255], ["Si", 0.6667, 0.1667, 0.4255], ["Si", 0.8333, 0.5, 0.4255], ["Si", 0.0, 0.8333, 0.4255], ["Si", 0.0, 0.3333, 0.4255], ["C", 1.0, 0.5, 0.4122], ["C", 0.1667, 0.8333, 0.4122], ["C", 0.0, 0.0, 0.4122], ["C", 0.1667, 0.3333, 0.4122], ["C", 0.3333, 0.6667, 0.4122], ["C", 0.3333, 0.1667, 0.4122], ["C", 0.5, 0.5, 0.4122], ["C", 0.6667, 0.8333, 0.4122], ["C", 0.5, 1.0, 0.4122], ["C", 0.6667, 0.3333, 0.4122], ["C", 0.8333, 0.6667, 0.4122], ["C", 0.8333, 0.1667, 0.4122], ["Si", 1.0, 0.5, 0.3716], ["Si", 0.1667, 0.8333, 0.3716], ["Si", 0.0, 0.0, 0.3716], ["Si", 0.1667, 0.3333, 0.3716], ["Si", 0.3333, 0.6667, 0.3716], ["Si", 0.3333, 0.1667, 0.3716], ["Si", 0.5, 0.5, 0.3716], ["Si", 0.6667, 0.8333, 0.3716], ["Si", 0.5, 1.0, 0.3716], ["Si", 0.6667, 0.3333, 0.3716], ["Si", 0.8333, 0.6667, 0.3716], ["Si", 0.8333, 0.1667, 0.3716], ["C", 0.1667, 0.6667, 0.3581], ["C", 0.3333, 0.0, 0.3581], ["C", 0.1667, 0.1667, 0.3581], ["C", 0.3333, 0.5, 0.3581], ["C", 0.5, 0.8333, 0.3581], ["C", 0.5, 0.3333, 0.3581], ["C", 0.6667, 0.6667, 0.3581], ["C", 0.8333, 0.0, 0.3581], ["C", 0.6667, 0.1667, 0.3581], ["C", 0.8333, 0.5, 0.3581], ["C", 0.0, 0.8333, 0.3581], ["C", 0.0, 0.3333, 0.3581], ["H", 0.1667, 0.6667, 0.3351], ["H", 0.3333, 0.0, 0.3351], ["H", 0.1667, 0.1667, 0.3351], ["H", 0.3333, 0.5, 0.3351], ["H", 0.5, 0.8333, 0.3351], ["H", 0.5, 0.3333, 0.3351], ["H", 0.6667, 0.6667, 0.3351], ["H", 0.8333, 0.0, 0.3351], ["H", 0.6667, 0.1667, 0.3351], ["H", 0.8333, 0.5, 0.3351], ["H", 0.0, 0.8333, 0.3351], ["H", 0.0, 0.3333, 0.3351], ["Si", 0.9971, 0.4986, 0.999], ["Si", 0.168, 0.8375, 0.0004], ["Si", 0.0075, 0.0041, 0.0006], ["Si", 0.1659, 0.3329, 0.0019], ["Si", 0.3247, 0.6614, 0.9997], ["Si", 0.3352, 0.1705, 0.0008], ["Si", 0.4983, 0.5045, 0.9994], ["Si", 0.6778, 0.8378, 0.0001], ["Si", 0.5016, 0.9983, 0.999], ["Si", 0.6655, 0.3354, 0.9982], ["Si", 0.836, 0.6685, 0.9981], ["Si", 0.8359, 0.1697, 0.9995], ["C", 0.1631, 0.6674, 0.0131], ["C", 0.3368, 0.0018, 0.0132], ["C", 0.1696, 0.1685, 0.0148], ["C", 0.3324, 0.5015, 0.0139], ["C", 0.5012, 0.8306, 0.0115], ["C", 0.5017, 0.3378, 0.013], ["C", 0.6695, 0.668, 0.0127], ["C", 0.839, 0.0054, 0.0136], ["C", 0.6668, 0.1673, 0.0119], ["C", 0.8327, 0.5004, 0.0123], ["C", 0.0009, 0.8341, 0.0133], ["C", 0.9989, 0.335, 0.0137], ["Si", 0.1654, 0.6663, 0.0538], ["Si", 0.3341, 0.0003, 0.0539], ["Si", 0.1671, 0.1667, 0.0545], ["Si", 0.3334, 0.5004, 0.0541], ["Si", 0.5001, 0.8324, 0.0533], ["Si", 0.5005, 0.3346, 0.0536], ["Si", 0.6673, 0.6665, 0.0535], ["Si", 0.8345, 0.0012, 0.054], ["Si", 0.6666, 0.1669, 0.0533], ["Si", 0.8331, 0.5001, 0.0533], ["Si", 0.9997, 0.8329, 0.0538], ["Si", 0.9992, 0.3335, 0.054], ["C", 0.1667, 0.5, 0.0674], ["C", 0.3333, 0.8333, 0.0674], ["C", 0.1667, 1.0, 0.0674], ["C", 0.3333, 0.3333, 0.0674], ["C", 0.5, 0.6667, 0.0674], ["C", 0.5, 0.1667, 0.0674], ["C", 0.6667, 0.5, 0.0674], ["C", 0.8333, 0.8333, 0.0674], ["C", 0.6667, 1.0, 0.0674], ["C", 0.8333, 0.3333, 0.0674], ["C", 0.0, 0.6667, 0.0674], ["C", 0.0, 0.1667, 0.0674], ["Si", 0.1667, 0.5, 0.108], ["Si", 0.3333, 0.8333, 0.108], ["Si", 0.1667, 1.0, 0.108], ["Si", 0.3333, 0.3333, 0.108], ["Si", 0.5, 0.6667, 0.108], ["Si", 0.5, 0.1667, 0.108], ["Si", 0.6667, 0.5, 0.108], ["Si", 0.8333, 0.8333, 0.108], ["Si", 0.6667, 1.0, 0.108], ["Si", 0.8333, 0.3333, 0.108], ["Si", 0.0, 0.6667, 0.108], ["Si", 0.0, 0.1667, 0.108], ["C", 0.1667, 0.6667, 0.1215], ["C", 0.3333, 0.0, 0.1215], ["C", 0.1667, 0.1667, 0.1215], ["C", 0.3333, 0.5, 0.1215], ["C", 0.5, 0.8333, 0.1215], ["C", 0.5, 0.3333, 0.1215], ["C", 0.6667, 0.6667, 0.1215], ["C", 0.8333, 0.0, 0.1215], ["C", 0.6667, 0.1667, 0.1215], ["C", 0.8333, 0.5, 0.1215], ["C", 0.0, 0.8333, 0.1215], ["C", 0.0, 0.3333, 0.1215], ["Si", 0.1667, 0.6667, 0.1619], ["Si", 0.3333, 0.0, 0.1619], ["Si", 0.1667, 0.1667, 0.1619], ["Si", 0.3333, 0.5, 0.1619], ["Si", 0.5, 0.8333, 0.1619], ["Si", 0.5, 0.3333, 0.1619], ["Si", 0.6667, 0.6667, 0.1619], ["Si", 0.8333, 0.0, 0.1619], ["Si", 0.6667, 0.1667, 0.1619], ["Si", 0.8333, 0.5, 0.1619], ["Si", 0.0, 0.8333, 0.1619], ["Si", 0.0, 0.3333, 0.1619], ["C", 1.0, 0.5, 0.1753], ["C", 0.1667, 0.8333, 0.1753], ["C", 0.0, 0.0, 0.1753], ["C", 0.1667, 0.3333, 0.1753], ["C", 0.3333, 0.6667, 0.1753], ["C", 0.3333, 0.1667, 0.1753], ["C", 0.5, 0.5, 0.1753], ["C", 0.6667, 0.8333, 0.1753], ["C", 0.5, 1.0, 0.1753], ["C", 0.6667, 0.3333, 0.1753], ["C", 0.8333, 0.6667, 0.1753], ["C", 0.8333, 0.1667, 0.1753], ["Si", 1.0, 0.5, 0.2159], ["Si", 0.1667, 0.8333, 0.2159], ["Si", 0.0, 0.0, 0.2159], ["Si", 0.1667, 0.3333, 0.2159], ["Si", 0.3333, 0.6667, 0.2159], ["Si", 0.3333, 0.1667, 0.2159], ["Si", 0.5, 0.5, 0.2159], ["Si", 0.6667, 0.8333, 0.2159], ["Si", 0.5, 1.0, 0.2159], ["Si", 0.6667, 0.3333, 0.2159], ["Si", 0.8333, 0.6667, 0.2159], ["Si", 0.8333, 0.1667, 0.2159], ["C", 0.1667, 0.6667, 0.2294], ["C", 0.3333, 0.0, 0.2294], ["C", 0.1667, 0.1667, 0.2294], ["C", 0.3333, 0.5, 0.2294], ["C", 0.5, 0.8333, 0.2294], ["C", 0.5, 0.3333, 0.2294], ["C", 0.6667, 0.6667, 0.2294], ["C", 0.8333, 0.0, 0.2294], ["C", 0.6667, 0.1667, 0.2294], ["C", 0.8333, 0.5, 0.2294], ["C", 0.0, 0.8333, 0.2294], ["C", 0.0, 0.3333, 0.2294], ["H", 0.1667, 0.6667, 0.2524], ["H", 0.3333, 0.0, 0.2524], ["H", 0.1667, 0.1667, 0.2524], ["H", 0.3333, 0.5, 0.2524], ["H", 0.5, 0.8333, 0.2524], ["H", 0.5, 0.3333, 0.2524], ["H", 0.6667, 0.6667, 0.2524], ["H", 0.8333, 0.0, 0.2524], ["H", 0.6667, 0.1667, 0.2524], ["H", 0.8333, 0.5, 0.2524], ["H", 0.0, 0.8333, 0.2524], ["H", 0.0, 0.3333, 0.2524], ["O", 0.216, 0.1247, 0.8568], ["Mg", 0.3468, 0.1551, 0.6995], ["O", 0.5047, 0.6731, 0.6738], ["O", 0.9951, 0.4971, 0.8588], ["O", 0.2498, 0.8318, 0.8459], ["Ca", 0.3679, 0.5474, 0.8885], ["O", 0.8411, 0.6708, 0.9628], ["Ca", 0.3691, 0.8962, 0.8865], ["O", 0.3149, 0.8044, 0.6725], ["O", 0.1383, 0.7522, 0.9074], ["Ca", 0.9817, 0.4573, 0.7059], ["O", 0.7848, 0.1589, 0.8958], ["O", 0.9996, 0.4935, 0.9632], ["O", 0.2243, 0.3438, 0.7951], ["Ca", 0.0014, 0.981, 0.7086], ["Ca", 0.0578, 0.7429, 0.7685], ["Mg", 0.9613, 0.3272, 0.8797], ["O", 0.8434, 0.1738, 0.9632], ["O", 0.9041, 0.7904, 0.7431], ["Ca", 0.6518, 0.505, 0.9374], ["O", 0.6461, 0.7185, 0.7986], ["O", 0.9554, 0.7491, 0.836], ["Mg", 0.3279, 0.8353, 0.808], ["Mg", 0.8755, 0.3631, 0.7677], ["Mg", 0.3328, 0.5016, 0.6473], ["O", 0.1768, 0.3315, 0.623], ["Ca", 0.4922, 0.4981, 0.7016], ["Mg", 0.0662, 0.698, 0.8664], ["Ca", 0.0431, 0.1687, 0.7667], ["O", 0.464, 0.1526, 0.7327], ["Mg", 0.1608, 0.654, 0.6467], ["O", 0.1592, 0.3287, 0.9676], ["Mg", 0.0213, 0.3394, 0.9447], ["Mg", 0.0615, 0.1433, 0.8831], ["Ca", 0.8115, 0.6101, 0.708], ["O", 0.4525, 0.2856, 0.7831], ["O", 0.991, 0.6532, 0.6744], ["O", 0.6626, 0.3312, 0.6225], ["Mg", 0.867, 0.018, 0.9465], ["O", 0.4948, 0.4966, 0.6236], ["O", 0.6587, 0.5022, 0.6716], ["O", 0.2065, 0.1702, 0.7363], ["O", 0.8155, 0.3252, 0.6726], ["O", 0.8191, 0.1624, 0.6218], ["Mg", 0.3175, 0.104, 0.7619], ["O", 0.9744, 0.0263, 0.806], ["Mg", 0.5509, 0.7727, 0.8331], ["Mg", 0.4359, 0.2506, 0.8779], ["Ca", 0.5047, 0.7808, 0.9448], ["O", 0.7834, 0.4005, 0.7352], ["Mg", 0.1745, 0.3246, 0.7035], ["O", 0.5175, 0.8065, 0.898], ["Mg", 0.8374, 0.8329, 0.8229], ["O", 0.3322, 0.1764, 0.623], ["Ca", 0.8341, 0.0003, 0.6495], ["O", 0.9158, 0.9784, 0.9079], ["O", 0.4302, 0.1047, 0.9084], ["O", 0.569, 0.3348, 0.8438], ["O", 0.6038, 0.8085, 0.7374], ["O", 0.3009, 0.6529, 0.9645], ["Mg", 0.5968, 0.341, 0.7516], ["O", 0.1694, 0.975, 0.6824], ["Ca", 0.0009, 0.8454, 0.9339], ["Mg", 0.7329, 0.951, 0.8884], ["O", 0.3286, 0.661, 0.6232], ["O", 0.6551, 0.8186, 0.6233], ["Mg", 0.7047, 0.7129, 0.7577], ["O", 0.119, 0.338, 0.9072], ["O", 0.2487, 0.9545, 0.792], ["O", 0.662, 0.3363, 0.963], ["O", 0.1482, 0.6779, 0.7302], ["Ca", 0.8329, 0.4758, 0.827], ["Mg", 0.6606, 0.1672, 0.646], ["Mg", 0.1752, 0.5337, 0.7585], ["O", 0.8278, 0.6639, 0.6236], ["Mg", 0.493, 0.829, 0.6481], ["O", 0.3188, 0.6793, 0.7851], ["O", 0.4984, 0.9904, 0.9629], ["O", 0.3347, 0.1694, 0.966], ["Mg", 0.5039, 0.3334, 0.6479], ["O", 0.7565, 0.2613, 0.8007], ["Mg", 0.1462, 0.6706, 0.9454], ["Ca", 0.479, 0.4555, 0.8185], ["O", 0.0148, 0.996, 0.6242], ["O", 0.8213, 0.8182, 0.6787], ["Mg", 0.1358, 0.1936, 0.8258], ["Mg", 0.3591, 0.3855, 0.76], ["Mg", 0.1608, 0.7957, 0.6963], ["O", 0.4902, 0.5135, 0.9642], ["Mg", 0.5242, 0.7994, 0.7762], ["O", 0.0171, 0.0069, 0.9658], ["Ca", 0.9961, 0.3251, 0.6491], ["Mg", 0.9884, 0.8143, 0.6484], ["Mg", 0.1492, 0.9366, 0.8311], ["O", 0.392, 0.58, 0.8431], ["O", 0.9953, 0.5036, 0.623], ["O", 0.7385, 0.8948, 0.8498], ["Mg", 0.3453, 0.021, 0.9466], ["O", 0.0184, 0.2404, 0.8495], ["O", 0.6489, 0.9908, 0.6757], ["O", 0.704, 0.8539, 0.9651], ["Ca", 0.3512, 0.6866, 0.7079], ["O", 0.329, 0.3144, 0.6763], ["O", 0.1468, 0.8129, 0.623], ["Mg", 0.173, 0.1718, 0.6481], ["O", 0.1754, 0.8462, 0.9645], ["O", 0.467, 0.4183, 0.9018], ["O", 0.0158, 0.5334, 0.7892], ["Ca", 0.3324, 0.9919, 0.6469], ["O", 0.0088, 0.3291, 0.7439], ["O", 0.5007, 0.1742, 0.6718], ["O", 0.1778, 0.4912, 0.6768], ["O", 0.3031, 0.4835, 0.732], ["O", 0.5862, 0.5136, 0.7443], ["O", 0.511, 0.9943, 0.6223], ["Ca", 0.8034, 0.0982, 0.8246], ["Mg", 0.6618, 0.6598, 0.6473], ["Ca", 0.6578, 0.1731, 0.9327], ["O", 0.541, 0.932, 0.8105], ["Ca", 0.6493, 0.1712, 0.7049], ["O", 0.0256, 0.1616, 0.6787], ["Mg", 0.6607, 0.8405, 0.697], ["Ca", 0.5259, 0.1606, 0.8122], ["Mg", 0.8208, 0.4897, 0.6484], ["Ca", 0.1658, 0.5, 0.8226], ["Ca", 0.3067, 0.3182, 0.9386]]}, "definitions": "The barrier for holes is the channel's valence edge less the insulator's, and that for electrons is the insulator's conduction edge less the channel's. By our own rule, the glass's valence edge passes over one filled level for every 20 anions, which in oxides usually puts it 0.2 to 0.7 eV under the highest, and with nitrogen can put it further. Its conduction edge passes over up to as many empty levels that are spread over fewer than ten atoms.", "run_times": ["r²SCAN and HSE06 on the channel's crystal (8 atoms): 8 s on 16 vCPUs (Intel Xeon).", "melt, quench and vibrations of the glass with PET-MAD, 6 runs (120 atoms): 1,305 to 1,945 s each on 4 vCPUs (AMD EPYC, Intel Xeon).", "r²SCAN relaxation of the glass in the DFT code, 6 runs (120 atoms): 197 to 710 s each on 16 vCPUs (Intel Xeon).", "levels of the glass in the DFT code, once with HSE06 and twice with dielectric-dependent PBE0, 6 runs (120 atoms): 541 to 1,906 s each on 16 vCPUs (Intel Xeon).", "melt and quench of the insulator on the channel with PET-MAD, 10 runs (294 atoms): 985 to 1,802 s each on 16 vCPUs (AMD EPYC, Intel Xeon).", "r²SCAN relaxation of the stack in the DFT code, 10 runs (390 atoms): 245 to 599 s each on 16 vCPUs (Intel Xeon)."]}